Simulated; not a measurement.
{"formula": "Ca3SiN3F", "space_group": "C2/c", "property": "surface energy and band edges", "of": {"face": "(0 0 1)", "termination": "CaF, with N at 1.25 Å beneath it as cut"}, "method": {"name": "r²SCAN on a slab, with HSE06 for the band edges that are marked so", "program": "dft", "known_error": "In our tests on ten faces, ionisation energies were on average 0.4 eV off in HSE06 and 0.8 in r²SCAN, and up to 1.1 and 1.7 too low (MgO), and seven faces' affinities 0.3 and 0.4 eV off on average, and up to 0.9 and 1.2; the surface energy is untested."}, "notes": ["The cut breaks 14.9 Ca–F (2.33 to 2.65 Å) and 7.4 Ca–N (2.32 Å) bonds per nm², for the two new faces together.", "The slab is bare and stoichiometric. A learned potential (PET-OMat) chose its cut and starting positions, from which r²SCAN relaxed it, with its middle held. A reconstruction may have been missed.", "The remaining notes are on the crystal's structure and ground state.", "The gap in r²SCAN is typically 20 to 30% too narrow, by our tests."], "caution": "Some of these results are doubtful; see the notes after them.", "values": {"surface_energy_J_per_m2": 1.03, "ionisation_energy_eV": 1.52, "electron_affinity_eV": -1.45, "ionisation_energy_hse06_eV": 1.85, "electron_affinity_hse06_eV": -1.79, "tensile_surface_stress_averaged_over_directions_N_per_m": 0.5, "outer_atoms_move_out_from_slab_middle_A": {"F": -0.27, "Ca": -0.13}}, "structure": {"cell": {"a": 5.193, "b": 10.361, "c": 16.271, "beta": 91.38}, "sites": [["Ca", "8f", 0.2343, 0.0131, 0.312], ["Ca", "8f", 0.2355, 0.311, 0.8725], ["Ca", "8f", 0.2433, 0.3954, 0.4757], ["Si", "8f", 0.2357, 0.305, 0.3107], ["N", "4e", 0, 0.23, 0.25], ["N", "4e", 0, 0.7963, 0.25], ["N", "8f", 0.1957, 0.4681, 0.3362], ["N", "8f", 0.2374, 0.293, 0.6023], ["F", "8f", 0.2342, 0.1055, 0.9735]], "relaxed_in": "r²SCAN", "starting_structure": "a guess, made by putting other elements into another crystal's structure, and relaxing or resizing it with learned potentials", "slab": {"atoms": 64, "thickness_A": 32.5, "surface_cell": {"a": 5.19, "b": 5.79, "gamma": 63.4}}}, "ground_state": {"method": "r²SCAN", "program": "dft", "energy_above_hull_meV_per_atom": 0, "magnetic_order": "none"}, "notes_on_the_results": {"notes": ["The ionisation energy lies outside the usual range, so it may be wrong.", "The slab's lowest empty level lies 2.1 eV below the crystal's conduction band. It isn't counted as a state of the face, since it is bound by under 0.7 eV, if at all, and so probably spreads into the vacuum."]}, "run_times": {"this_property": ["The learned potential PET-OMat, first guess at the structure, which DFT may not use (32 atoms): 13 s on 4 vCPUs (Intel Xeon).", "The learned potential PET-OMat, screening and relaxations of candidate slabs, 3 runs (at most 128 atoms): from 79 s (1 face) to 11 min (14 faces) on 16 vCPUs, summing to 14 min.", "r²SCAN relaxation in a fixed cell, 6 runs (cell with vacuum): from 20 s (64 atoms, 4 k-points, 6 steps) to 2.9 min (160 atoms, 4 k-points, 6 steps) on 16 vCPUs, summing to 6.8 min.", "r²SCAN single point, 12 runs: from 9 s (32 atoms, 40 k-points) to 3.1 min (160 atoms, 8 k-points, cell with vacuum) on 16 vCPUs, summing to 9.6 min.", "r²SCAN single point with band energies, 3 runs (cell with vacuum): from 2.5 min (64 atoms, 30 k-points, bands at 38 k-points) to 6.2 min (160 atoms, 8 k-points, bands at 22 k-points) on 16 vCPUs (Intel Xeon), summing to 12 min.", "r²SCAN single point with band energies, 2 runs (32 atoms, bands at 1 k-point): 35 s (20 k-points) and 43 s (30 k-points) on 4 vCPUs (Intel Xeon).", "HSE06 single point with band energies (32 atoms, 30 k-points, bands at 2 k-points): 70 s on 16 vCPUs (Intel Xeon).", "HSE06 single point, 3 runs (cell with vacuum): from 76 s (32 atoms, 12 k-points) to 2.4 min (96 atoms, 3 k-points) on 16 vCPUs (Intel Xeon), summing to 5.6 min.", "Together these used 13 vCPU-hours.", "These runs were for 3 cuts of its faces together."]}}